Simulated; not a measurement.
{"formula": "La8RhSb2", "space_group": "C2/m", "property": "Bader charges", "method": {"name": "r²SCAN, with Bader's analysis of the density", "program": "our DFT code", "known_error": "In our tests on over 100 crystals, our DFT code's and VASP's mean charges of an element differed by 0.01 e in the median, and by about 0.3 e at most, in perchlorates, where our DFT code's match a calculation with all the electrons."}, "notes": ["Sites are numbered by element in the order of the structure's list, and are given only where an element's atoms differ by 0.05 e or more.", "A Bader charge is not an oxidation state: in a salt it's usually smaller, and in an alloy it also counts how the atoms share the space.", "Our own script averages the atoms' charges, and gives any maximum of the density on a bond between two like atoms of a non-metal or metalloid to those atoms.", "Electrons between the atoms, as in an electride, count as an atom's unless the density has a maximum there.", "The values leave out spin–orbit coupling.", "The remaining notes are on the crystal's structure and ground state.", "r²SCAN can give a metal moments that are too large, or that the real one lacks, and can choose the wrong order."], "caution": "The crystal's structure or ground state is in some doubt; see the notes after the results.", "values": {"mean_charges_e": {"La": 0.7, "Rh": -2.02, "Sb": -1.78}, "charges_of_unlike_sites_e": {"La1": 0.3, "La2": 1.16, "La3": 0.43, "La4": 0.91}, "mean_basin_volumes_Å3": {"La": 32.3, "Rh": 34.0, "Sb": 41.9}}, "structure": {"cell": {"a": 19.168, "b": 4.447, "c": 8.904, "beta": 97.43}, "sites": [["La", "4i", 0.0891, 0, 0.5144], ["La", "4i", 0.1531, 0, 0.0152], ["La", "4i", 0.2906, 0, 0.64], ["La", "4i", 0.5014, 0, 0.2058], ["Rh", "2a", 0, 0, 0], ["Sb", "4i", 0.3196, 0, 0.2524]], "relaxed_in": "r²SCAN", "starting_structure": "a calculated one from the Alexandria database"}, "ground_state": {"method": "r²SCAN", "program": "our DFT code", "energy_above_hull_meV_per_atom": 81, "magnetic_order": "antiferromagnetic", "kind_of_order_is_decided_in_this_method": false}, "notes_on_the_results": {"notes": ["The remaining notes are on the crystal's structure and ground state.", "The magnetic order is undecided, since the lowest states are too close to rank with confidence.", "Against the structure on which the magnetic orders were first compared, the lowest one's relaxation strains the crystal by up to 2.1% and shifts atoms by up to 0.12 Å."]}, "run_times": {"this_property": ["Our DFT code, r²SCAN single point with Bader charges (22 atoms, 144 k-points, spin-polarised): 3.5 min on 16 vCPUs (AMD EPYC)."]}}